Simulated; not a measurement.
{"formula": "Ni2Pd9Cu", "space_group": "P4/mmm", "property": "Bader charges", "method": {"name": "r²SCAN, with Bader's analysis of the density", "program": "our DFT code", "known_error": "In our tests on over 100 crystals, our DFT code's and VASP's mean charges of an element differed by 0.01 e in the median, and by about 0.3 e at most, in perchlorates, where our DFT code's match a calculation with all the electrons."}, "notes": ["A Bader charge is not an oxidation state: in a salt it's usually smaller, and in an alloy it also counts how the atoms share the space.", "Our own script averages the atoms' charges, and gives any maximum of the density on a bond between two like atoms of a non-metal or metalloid to those atoms.", "Electrons between the atoms, as in an electride, count as an atom's unless the density has a maximum there.", "The remaining notes are on the crystal's structure and ground state.", "r²SCAN can give a metal moments that are too large, or that the real one lacks, and can choose the wrong order."], "caution": "The crystal's structure or ground state is in some doubt; see the notes after the results.", "values": {"mean_charges_e": {"Ni": 0.43, "Pd": -0.13, "Cu": 0.3}, "mean_basin_volumes_Å3": {"Ni": 11.1, "Pd": 15.1, "Cu": 11.2}}, "structure": {"cell": {"a": 3.841, "c": 11.498}, "sites": [["Ni", "2g", 0, 0, 0.3323], ["Pd", "1c", 0.5, 0.5, 0], ["Pd", "2e", 0, 0.5, 0.5], ["Pd", "2h", 0.5, 0.5, 0.334], ["Pd", "4i", 0, 0.5, 0.1678], ["Cu", "1a", 0, 0, 0]], "relaxed_in": "r²SCAN", "starting_structure": "a calculated one from the Alexandria database"}, "ground_state": {"method": "r²SCAN", "program": "our DFT code", "energy_above_hull_meV_per_atom": 29, "magnetic_order": "ferromagnetic", "kind_of_order_is_decided_in_this_method": false}, "notes_on_the_results": {"notes": ["The remaining notes are on the crystal's structure and ground state.", "A distortion to a lower symmetry strains the crystal by up to 0.3% and shifts atoms by up to 0.02 Å, which is averaged out in the structure that is given."]}, "run_times": {"this_property": ["Our DFT code, r²SCAN single point with Bader charges (48 atoms, 162 k-points, spin-polarised): 3.7 min on 16 vCPUs (Intel Xeon)."]}}